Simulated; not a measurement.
{"series": "La on C's site in 4H-SiC, at each charge, as a scatterer of heat", "what_changes": "the charge", "about": "These values are gathered from the members' own records, and the series may have further members that aren't given here. A pair of members is compared in the methods that have both. The methods disagree on it if two put it in opposite orders, each by more than any stated margin, and it's otherwise too close to tell if one is within that margin. Signs are counted likewise. A percentage is null where the mean size is within the margin. Agreement between methods doesn't show that they're right.", "quantities": [{"quantity": "the thermal resistivity that 1e20 defects per cm³ add at 300 K, in m K/kW", "methods_and_checks": ["Each value is from VASP's force constants in that method, our T-matrix for one defect, and phono3py's Boltzmann equation, with our own sum over the three lowest branches. HSE06 and PBEsol take part of their force constants from r²SCAN, so the three aren't independent. Scattering by free carriers is left out, and for dopants that give them the measured added resistivity is typically four times r²SCAN's. For other impurities r²SCAN's is typically off by a factor of 1.6, either way. Both missed our pass mark of 1.5. Defects nearly always lower the conductivity, so the tally of signs says little here."], "members": [{"member": "a charge of +3", "note": "It's at 2b (0.3333, 0.6667, 0.4381). In r²SCAN the guest has moved 0.9 Å off the site of the C that it replaces, so it isn't a plain substitution.", "r²SCAN": 8.35, "HSE06": 8.13, "PBEsol": 9.07}, {"member": "a charge of +2", "note": "It's at 2b (0.3333, 0.6667, 0.4381). In r²SCAN the guest has moved 0.7 Å off the site of the C that it replaces, so it isn't a plain substitution.", "r²SCAN": 7.07, "HSE06": 6.97, "PBEsol": 8.41}, {"member": "a charge of −1", "note": "It's at 2b (0.3333, 0.6667, 0.4381). In r²SCAN the guest has moved 0.7 Å off the site of the C that it replaces, so it isn't a plain substitution.", "r²SCAN": 7.24, "HSE06": 7.12, "PBEsol": 7.85}], "agreement": {"all methods": {"on_each_member's_sign": {"agree": 3, "disagree": 0}, "on_each_pair's_order": {"agree": 2, "disagree": 1}}, "HSE06 against r²SCAN": {"on_each_member's_sign": {"agree": 3, "disagree": 0}, "on_each_pair's_order": {"agree": 3, "disagree": 0}, "mean_difference": -0.147, "mean_absolute_difference_as_percent_of_the_mean_size": 1.9, "mean_absolute_difference_in_changes_between_members_as_percent_of_their_mean_size": 9.4}, "PBEsol against r²SCAN": {"on_each_member's_sign": {"agree": 3, "disagree": 0}, "on_each_pair's_order": {"agree": 2, "disagree": 1}, "mean_difference": 0.89, "mean_absolute_difference_as_percent_of_the_mean_size": 11.8, "mean_absolute_difference_in_changes_between_members_as_percent_of_their_mean_size": 57.0}}}, {"quantity": "the fall in the conductivity, as a mean over directions, at 300 K with 1e20 defects per cm³, in per cent", "methods_and_checks": ["Each value is from VASP's force constants in that method, our T-matrix for one defect, and phono3py's Boltzmann equation, with our own sum over the three lowest branches. HSE06 and PBEsol take part of their force constants from r²SCAN, so the three aren't independent. Scattering by free carriers is left out, and for dopants that give them the measured added resistivity is typically four times r²SCAN's. For other impurities r²SCAN's is typically off by a factor of 1.6, either way. Both missed our pass mark of 1.5. Defects nearly always lower the conductivity, so the tally of signs says little here."], "members": [{"member": "a charge of +3", "note": "It's at 2b (0.3333, 0.6667, 0.4381). In r²SCAN the guest has moved 0.9 Å off the site of the C that it replaces, so it isn't a plain substitution.", "r²SCAN": 77.5, "HSE06": 78.7, "PBEsol": 79.0}, {"member": "a charge of +2", "note": "It's at 2b (0.3333, 0.6667, 0.4381). In r²SCAN the guest has moved 0.7 Å off the site of the C that it replaces, so it isn't a plain substitution.", "r²SCAN": 74.5, "HSE06": 76.0, "PBEsol": 77.7}, {"member": "a charge of −1", "note": "It's at 2b (0.3333, 0.6667, 0.4381). In r²SCAN the guest has moved 0.7 Å off the site of the C that it replaces, so it isn't a plain substitution.", "r²SCAN": 74.9, "HSE06": 76.4, "PBEsol": 76.5}], "agreement": {"margin": 1.0, "all methods": {"on_each_member's_sign": {"agree": 3, "disagree": 0}, "on_each_pair's_order": {"agree": 2, "disagree": 0, "too_close_to_tell": 1}}, "HSE06 against r²SCAN": {"on_each_member's_sign": {"agree": 3, "disagree": 0}, "on_each_pair's_order": {"agree": 2, "disagree": 0, "too_close_to_tell": 1}, "mean_difference": 1.4, "mean_absolute_difference_as_percent_of_the_mean_size": 1.9, "mean_absolute_difference_in_changes_between_members_as_percent_of_their_mean_size": 10.0}, "PBEsol against r²SCAN": {"on_each_member's_sign": {"agree": 3, "disagree": 0}, "on_each_pair's_order": {"agree": 2, "disagree": 0, "too_close_to_tell": 1}, "mean_difference": 2.1, "mean_absolute_difference_as_percent_of_the_mean_size": 2.8, "mean_absolute_difference_in_changes_between_members_as_percent_of_their_mean_size": 56.7}}}, {"quantity": "the guest's mean stiffness against being moved alone, as a change in per cent from that of the atom that it replaces", "methods_and_checks": ["Each value is from VASP's force constants in that method, our T-matrix for one defect, and phono3py's Boltzmann equation, with our own sum over the three lowest branches. HSE06 and PBEsol take part of their force constants from r²SCAN, so the three aren't independent. Scattering by free carriers is left out, and for dopants that give them the measured added resistivity is typically four times r²SCAN's. For other impurities r²SCAN's is typically off by a factor of 1.6, either way. Both missed our pass mark of 1.5."], "members": [{"member": "a charge of +3", "note": "It's at 2b (0.3333, 0.6667, 0.4381). In r²SCAN the guest has moved 0.9 Å off the site of the C that it replaces, so it isn't a plain substitution.", "r²SCAN": -19.0, "HSE06": -18.0, "PBEsol": -20.0}, {"member": "a charge of +2", "note": "It's at 2b (0.3333, 0.6667, 0.4381). In r²SCAN the guest has moved 0.7 Å off the site of the C that it replaces, so it isn't a plain substitution.", "r²SCAN": -38.0, "HSE06": -37.0, "PBEsol": -40.0}, {"member": "a charge of −1", "note": "It's at 2b (0.3333, 0.6667, 0.4381). In r²SCAN the guest has moved 0.7 Å off the site of the C that it replaces, so it isn't a plain substitution.", "r²SCAN": -38.0, "HSE06": -37.0, "PBEsol": -38.0}], "agreement": {"margin": 2.0, "all methods": {"on_each_member's_sign": {"agree": 3, "disagree": 0}, "on_each_pair's_order": {"agree": 2, "disagree": 0, "too_close_to_tell": 1}}, "HSE06 against r²SCAN": {"on_each_member's_sign": {"agree": 3, "disagree": 0}, "on_each_pair's_order": {"agree": 2, "disagree": 0, "too_close_to_tell": 1}, "mean_difference": 1.0, "mean_absolute_difference_as_percent_of_the_mean_size": 3.2, "mean_absolute_difference_in_changes_between_members_as_percent_of_their_mean_size": 0.0}, "PBEsol against r²SCAN": {"on_each_member's_sign": {"agree": 3, "disagree": 0}, "on_each_pair's_order": {"agree": 2, "disagree": 0, "too_close_to_tell": 1}, "mean_difference": -1.0, "mean_absolute_difference_as_percent_of_the_mean_size": 3.2, "mean_absolute_difference_in_changes_between_members_as_percent_of_their_mean_size": 10.5}}}]}